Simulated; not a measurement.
{"formula": "AlGeP", "space_group": "P3m1", "property": "quasiparticle band gap", "method": {"name": "G₀W₀ from r²SCAN, without phonons or spin–orbit coupling, but for the values that name the coupling", "program": "dft", "known_error": "In our tests on 44 semiconductors without heavy atoms, none an oxide, G₀W₀ from r²SCAN missed the measured band gap by 0.15 eV on average, and was more often too wide."}, "notes": ["For the gap with spin–orbit coupling, each band edge is moved as the coupling moves it in r²SCAN.", "The DFT code gives the quasiparticle levels, and our own scripts extrapolate them in plane waves and k-points and interpolate them onto a denser mesh of k-points."], "structure": {"cell": {"a": 3.92, "c": 9.641}, "sites": [["Al", "1a", 0, 0, 0], ["Al", "1b", "1/3", "2/3", 0.3268], ["Ge", "1a", 0, 0, 0.7411], ["Ge", "1c", "2/3", "1/3", 0.6521], ["P", "1b", "1/3", "2/3", 0.0816], ["P", "1c", "2/3", "1/3", 0.4067]], "relaxed_in": "r²SCAN", "starting_structure": "a calculated one from the Alexandria database"}, "values": {"band_gap_eV": 1.51, "gap_type": "indirect", "valence_top_at": "Γ", "conduction_bottom_at": "M", "least_direct_gap_eV": 1.94, "least_direct_gap_at": "Γ", "numerical_error_eV": 0.06, "quasiparticle_weight_at_valence_top": 0.78, "quasiparticle_weight_at_conduction_bottom": 0.79, "gap_between_the_same_states_in_r²SCAN_eV": 1.0, "gap_between_the_same_states_with_bare_exchange_eV": 5.6, "band_gap_with_spin_orbit_eV": 1.42, "least_direct_gap_with_spin_orbit_eV": 1.86}, "ground_state": {"method": "r²SCAN", "program": "dft", "energy_above_hull_meV_per_atom": 63, "band_gap_eV": 1.0, "magnetic_order": "none"}, "notes_on_the_results": {"notes": ["On 144 k-points, with the screening and the empty bands cut off at 100 eV, G₀W₀'s gap is an unconverged 1.29 eV. Extrapolating the mesh, from 72 and 144 points, changes that by +0.01 eV. Extrapolating the basis, by runs with harder PAW files and cutoffs of up to 400 eV on a coarser mesh, and by a remainder that is fitted to higher cutoffs in small cells, changes it by +0.20 eV. The numerical error is about ±0.06 eV, mostly from the basis."]}, "run_times": {"this_property": ["G₀W₀@r²SCAN quasiparticle energies with their ground state, 4 runs (6 atoms): from 9 s (4 k-points, 313 bands, 100 eV screening cutoff) to 67 s (72 k-points, 313 bands, 100 eV screening cutoff) on 4 vCPUs (Intel Xeon), summing to 2.6 min.", "G₀W₀@r²SCAN quasiparticle energies with their ground state, 2 runs (6 atoms): 29 s (4 k-points, 2,361 bands, 400 eV screening cutoff) and 42 s (144 k-points, 313 bands, 100 eV screening cutoff) on 16 vCPUs (Intel Xeon).", "r²SCAN single point with band energies (6 atoms, 72 k-points, bands at 25 k-points): 12 s on 4 vCPUs (Intel Xeon).", "r²SCAN+SOC single point with band energies (6 atoms, 72 k-points, with a search for the band edges over many further k-points): 4 s on 16 vCPUs (AMD EPYC).", "Together these used 31 vCPU-minutes."]}}